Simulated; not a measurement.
{"formula": "Ba2Ga6O11", "space_group": "Pnnm", "property": "point defect", "of": {"defect": "interstitial H"}, "method": {"name": "DD-RSH-CAM supercell at one k-point, with the atoms held where r²SCAN left them after a search in PBEsol, and corrected for its size", "program": "VASP 6.6.1, with our DFT code for the band gap and the permittivities, and pydefect 0.10.1 for the correction", "known_error": "Hydrogen's levels were 0.13 eV from measured ones on average in eight semiconductors, though in wide gaps it came out deep where a shallow state is also seen."}, "notes": ["Charges from +1 to −1 were calculated, in a supercell of 152 atoms whose images lie 10.2 Å apart. There, at one mean-value k-point, away from Γ, VASP relaxed eleven defect structures with PBEsol, and then, with r²SCAN, the best at each charge that the defect held. A relaxation stops, often at its first step in the second functional, once it is predicted to gain under 4 meV more in the first or 8 meV in the second, and that gain is counted. One that runs out of steps may have up to 50 meV left. The size correction (after Kumagai and Oba) uses a static permittivity of 11.5 to 13.1 by axis.", "VASP then ran DD-RSH-CAM on four of the defect's structures and on the perfect cell, with the atoms held. Those are the states that were stable in r²SCAN or might become so, and the hybrid hasn't tested any other charge. The valence-band top is the perfect cell's highest level, moved by r²SCAN's step from its k-point to the true top, and the gap of 6.3 eV is DD-RSH-CAM's by our DFT code. DD-RSH-CAM's share of exact exchange falls from 100% at short range to 29% at long range, which is the inverse of the crystal's electronic permittivity, and is half way between at 0.3 Å.", "Only its likeliest places were calculated, so a lower one may have been missed. Only the nearest neighbours are listed, so longer bonds may be left out.", "In our tests on nine oxides of Zn, Cd or main-group metals, DD-RSH-CAM's gap was always wider than the measured one, by 0.7 eV on average. So this gap may be too wide, and levels may lie nearer one edge or both than is given.", "The remaining notes are on the crystal's structure and ground state.", "The gap in r²SCAN is typically 20 to 30% too narrow, by our tests."], "values": {"host_band_gap_eV": 6.27, "stable_charges": [1, -1], "transition_levels": [{"charges": "+1/-1", "above_valence_band_eV": 4.95, "below_conduction_band_eV": 1.33}]}, "structure": {"cell": {"a": 5.096, "b": 22.998, "c": 8.805}, "sites": [["Ba", "4g", 0.0335, 0.155, 0], ["Ba", "4g", 0.3936, 0.6402, 0], ["Ga", "2a", 0, 0, 0], ["Ga", "2c", 0, 0.5, 0], ["Ga", "4e", 0, 0, 0.3328], ["Ga", "8h", 0.0103, 0.4272, 0.3207], ["Ga", "8h", 0.1137, 0.2868, 0.2058], ["O", "4g", 0.0605, 0.2989, 0], ["O", "4g", 0.3275, 0.0546, 0], ["O", "4g", 0.3279, 0.456, 0], ["O", "8h", 0.0063, 0.6529, 0.3208], ["O", "8h", 0.0278, 0.7835, 0.2632], ["O", "8h", 0.1442, 0.951, 0.1633], ["O", "8h", 0.1777, 0.548, 0.1576]], "relaxed_in": "r²SCAN", "starting_structure": "a calculated one from the Materials Project"}, "ground_state": {"method": "r²SCAN", "program": "our DFT code", "energy_above_hull_meV_per_atom": 0, "magnetic_order": "none"}, "notes_on_the_results": {"notes": ["As the Fermi level rises through the gap, the defect's charge goes from +1 to −1. (+1/−1) lies 4.95 eV above the valence-band top and 1.33 eV below the conduction-band bottom. It takes more than one electron at once (negative U), and there the charge 0 lies 0.71 eV higher.", "Counting from the valence-band top, the study from r²SCAN's energies, in HSE06's gap of 4.5 eV, has (+1/−1) at 3.47 eV. That puts (+1/−1) 1.07 eV below HSE06's conduction-band bottom.", "At a charge of +1, it has 1 O at 0.99 Å. At a charge of −1, it has 1 Ga at 1.69 Å, and one O atom has moved 0.7 Å away from it."]}, "run_times": {"this_property": ["Our DFT code, r²SCAN DFPT permittivity and Born charges with their ground state (76 atoms, 15 k-points, further k-points of its own for the field's response): 1.9 min on 16 vCPUs (AMD EPYC).", "Our DFT code, RPA@r²SCAN dielectric matrix at one q-point with its ground state (76 atoms, 2 k-points, 4,305 empty bands, 100 eV screening cutoff): 18 min on 16 vCPUs (Intel Xeon).", "Our DFT code, DD-RSH-CAM single point (76 atoms, 6 k-points): 14 min on 32 vCPUs (Intel Xeon).", "Our DFT code, DD-RSH-CAM's screened stand-in single point with band energies (76 atoms, 6 k-points, bands at 1 k-point): 8.8 min on 32 vCPUs (Intel Xeon).", "Our DFT code, r²SCAN single point (76 atoms, 15 k-points): 15 s on 16 vCPUs (AMD EPYC).", "Our DFT code, HSE06 single point with band energies (76 atoms, 6 k-points, bands at 1 k-point): 6.0 min on 32 vCPUs (Intel Xeon).", "Our DFT code, r²SCAN single point with band energies (76 atoms, 24 k-points, bands at 4 k-points): 31 s on 16 vCPUs (AMD EPYC).", "Our DFT code, r²SCAN DFPT Γ-point phonons, permittivity and Born charges with their ground state (76 atoms, 15 k-points, further k-points of its own for the field's response): 10 min on 16 vCPUs (AMD EPYC).", "pydefect, finite-size charge corrections, 21 runs: 2 to 7 s each on 4 vCPUs (AMD EPYC), summing to 88 s.", "Its runs, timed or not, include those on the perfect crystal, and the semilocal search for the defect's structures."]}}